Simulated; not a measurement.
{"formula": "ZnO", "space_group": "P6_3mc", "property": "relaxed structure and ground state", "method": {"name": "BLYP", "program": "dft", "in_general": "The crystal is relaxed with density functional theory in a plane-wave PAW code, using BLYP, a GGA functional, with spin. DFT starts from a learned potential's guess (PET-MAD or PET-OMat) where that lies near the starting structure, and from the starting structure too where the guess goes far. A few collinear magnetic orders are tried wherever a moment survives, and the relaxation keeps the starting symmetry unless such an order lowers it. All this is at 0 K, for perfectly ordered crystals, without zero-point energy, spin–orbit coupling, a Hubbard U or long-range dispersion forces."}, "values": {"volume_Å3_per_atom": 12.73, "density_g_per_cm3": 5.31, "formation_energy_eV_per_atom": -1.53, "band_gap_eV": 0.82, "least_direct_gap_eV": 0.82, "magnetic_order": "none"}, "structure": {"cell": {"a": 3.312, "c": 5.358}, "sites": [["Zn", "2b", "1/3", "2/3", 0], ["O", "2b", "1/3", "2/3", 0.3785]], "relaxed_in": "BLYP", "starting_structure": "a measured one from the Crystallography Open Database", "before_relaxation": {"space_group": "P6_3mc", "cell": {"a": 3.249, "c": 5.206}, "sites": [["Zn", "2b", "1/3", "2/3", 0], ["O", "2b", "1/3", "2/3", 0.379]]}}, "measured": ["Measured at 298 K: a = 3.249 Å and c = 5.206 Å (Schreyer et al., Journal of Applied Crystallography, 2014; COD 2300450). The relaxed volume is 7.0% larger. In the measured cell, the relaxed fractional coordinates put every atom within 0.01 Å of its measured place."], "notes_on_the_results": {"notes": ["Relaxed ZnO: space group P6_3mc, 4 atoms in the primitive cell, 12.73 Å³ per atom, 5.31 g/cm³", "Neighbours: Zn has 4 O (3 at 2.02 and 1 at 2.03 Å) [ZnO₄ tetrahedron]. O has 4 Zn (3 at 2.02 and 1 at 2.03 Å). The shortest Zn–Zn distance is 3.29 Å.", "Formation energy: −1.530 eV per atom, from hcp Zn (space group P6_3/mmc) and O₂ molecules.", "Magnetism: no moments survive from a start with parallel spins.", "Band gap (BLYP): 0.82 eV, direct, at Γ."]}, "run_times": {"this_calculation": ["BLYP single point, 3 runs (4 atoms): from 2 s (245 k-points, spin-polarised) to 2 s (847 k-points) on 4 vCPUs (Intel Xeon), summing to 6 s.", "BLYP relaxation (4 atoms, 486 k-points, 7 steps): 8 s on 4 vCPUs (Intel Xeon).", "BLYP single point with band energies, 2 runs (4 atoms, 600 k-points): 2 s (bands at 3 k-points) and 4 s (bands at 188 k-points) on 4 vCPUs (Intel Xeon).", "Together these used 80 vCPU-seconds."]}}